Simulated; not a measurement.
{"material": "amorphous Hf₀.₉Lu₀.₁O₁.₉₅ on monolayer MoTe₂", "family": "amorphous insulators on monolayer channels", "design": {"channel": "MoTe2", "host": "Hf", "guest": "Lu", "share": 0.1, "nitrogen": 0}, "what": "one cell of amorphous Hf₀.₉Lu₀.₁O₁.₉₅", "formula": "Hf32Lu4O70", "method": "Quenched from the melt with the learned potential PET-MAD, which also gave the vibrations, and relaxed with its cell in r²SCAN (our DFT code). The gap with vibrations is from one snapshot, so its difference from the gap at rest is noisy. A gap is at Γ. It passes over one filled level for every 20 anions, and up to as many empty ones that are spread over fewer than ten atoms. The optical permittivity is from r²SCAN in VASP.", "check_against_measurements": {"summary": "This method failed its check, against 20 barriers for holes by photoemission on MoS₂ and WS₂ of one or more layers. A change of insulator was 1.31 eV off (root mean square), where 0.5 was allowed and predicting no change gives 1.28. The values were 1.0 eV off, and the worst, one each of TiO₂ and ZnO, 2.5 eV. Three changes of channel on silica were 0.95 eV off, against 0.57. Six conduction edges by internal photoemission were from 0.4 eV too low to 1.4 eV too high. These figures are from before hydrogen was tethered to the anions in the melt. The channel's gap, which the barrier for electrons subtracts, is unchecked, as are the density, the permittivity and the bonds.", "properties": {}}, "caveats": ["By our own rule, a cell is partly crystallised if its cations' strongest Bragg peak is over half a perfect crystal's. Glassy ones have 0.15 to 0.4 of it, and some lie between.", "The hybrid's gaps of these glasses can miss those of real films by about 2 eV either way. Silica's is 9.9 eV against a measured 8.9 (Afanas'ev and Stesmans, 2000)."], "quench_ps": 14.4, "partly_crystallised": false, "density_g_cm3": 9.103, "optical_permittivity_zz": 4.055, "gap_ev": {"r2scan": 4.546, "hse06": 5.639, "dielectric_dependent_pbe0": 6.368, "dielectric_dependent_pbe0_with_vibrations": 6.188}, "cations": {"Hf": {"anions_around": 6.469, "median_bond_angstrom": 2.113}, "Lu": {"anions_around": 7.75, "median_bond_angstrom": 2.284}}, "largest_force_left_ev_angstrom": 0.03, "structure_from_learned_potential": {"lattice_angstrom": [[11.177, 0.0, 0.0], [0.0, 11.177, 0.0], [0.0, 0.0, 11.177]], "sites_fractional": [["O", 0.403, 0.4475, 0.2332], ["O", 0.4751, 0.2607, 0.5422], ["O", 0.648, 0.8479, 0.036], ["O", 0.1646, 0.3548, 0.0847], ["O", 0.7948, 0.8893, 0.2403], ["O", 0.5192, 0.3482, 0.7803], ["Lu", 0.6708, 0.4309, 0.9034], ["Lu", 0.1354, 0.2948, 0.8712], ["Hf", 0.4509, 0.6097, 0.1677], ["O", 0.7304, 0.2548, 0.9642], ["Hf", 0.6094, 0.9118, 0.2068], ["O", 0.9915, 0.8832, 0.1061], ["O", 0.8685, 0.5402, 0.5863], ["Hf", 0.9419, 0.3767, 0.1227], ["Hf", 0.1632, 0.3095, 0.5677], ["O", 0.7103, 0.7026, 0.5324], ["Hf", 0.6108, 0.1413, 0.0341], ["O", 0.7707, 0.3444, 0.7532], ["O", 0.613, 0.8429, 0.3745], ["O", 0.2704, 0.4165, 0.4512], ["Hf", 0.39, 0.9471, 0.021], ["Hf", 0.9949, 0.7166, 0.1661], ["Hf", 0.8026, 0.825, 0.4176], ["O", 0.4931, 0.0627, 0.9224], ["O", 0.8082, 0.8357, 0.8269], ["O", 0.9427, 0.7562, 0.5263], ["Hf", 0.2241, 0.0923, 0.3074], ["O", 0.8357, 0.7104, 0.0734], ["O", 0.9104, 0.0572, 0.0316], ["O", 0.7327, 0.6104, 0.8175], ["Hf", 0.5522, 0.6756, 0.4469], ["O", 0.0323, 0.5308, 0.1804], ["O", 0.865, 0.677, 0.3063], ["O", 0.9636, 0.3058, 0.9609], ["Lu", 0.9923, 0.5825, 0.4337], ["O", 0.2464, 0.938, 0.1462], ["Hf", 0.433, 0.3487, 0.3922], ["O", 0.5902, 0.3004, 0.3129], ["O", 0.5783, 0.8323, 0.7496], ["Hf", 0.1071, 0.8362, 0.5046], ["O", 0.1982, 0.8279, 0.6757], ["O", 0.2401, 0.9271, 0.3983], ["O", 0.0786, 0.0934, 0.203], ["Hf", 0.7568, 0.2891, 0.3431], ["Hf", 0.7498, 0.5831, 0.1784], ["Hf", 0.6174, 0.2795, 0.6453], ["Hf", 0.1, 0.0102, 0.0268], ["O", 0.0528, 0.1093, 0.8671], ["O", 0.6028, 0.6082, 0.2809], ["O", 0.4295, 0.7231, 0.5724], ["Hf", 0.1361, 0.7023, 0.828], ["O", 0.2891, 0.4263, 0.6716], ["Hf", 0.3139, 0.5653, 0.5544], ["Hf", 0.1682, 0.0066, 0.7511], ["O", 0.5113, 0.5766, 0.838], ["O", 0.34, 0.2194, 0.2534], ["O", 0.8829, 0.2356, 0.2105], ["O", 0.1217, 0.8826, 0.8885], ["O", 0.4159, 0.8003, 0.9119], ["O", 0.9858, 0.2172, 0.5599], ["O", 0.4887, 0.0347, 0.1482], ["O", 0.051, 0.3644, 0.7211], ["Hf", 0.3654, 0.4756, 0.8311], ["Hf", 0.1811, 0.5355, 0.0606], ["O", 0.0356, 0.4138, 0.4878], ["O", 0.1942, 0.1753, 0.4511], ["O", 0.4856, 0.5063, 0.4861], ["O", 0.6016, 0.6015, 0.0532], ["O", 0.2689, 0.6628, 0.1509], ["O", 0.1643, 0.6556, 0.5106], ["Hf", 0.8654, 0.1683, 0.8852], ["Lu", 0.4043, 0.1668, 0.7883], ["O", 0.5235, 0.2954, 0.05], ["O", 0.9915, 0.6704, 0.751], ["O", 0.8233, 0.4463, 0.2813], ["O", 0.3009, 0.6436, 0.747], ["O", 0.8031, 0.4649, 0.0519], ["O", 0.262, 0.0625, 0.9525], ["Hf", 0.8291, 0.6846, 0.6841], ["O", 0.5907, 0.1148, 0.7012], ["O", 0.367, 0.5035, 0.0243], ["Hf", 0.9075, 0.0648, 0.5432], ["O", 0.4511, 0.8089, 0.1653], ["Hf", 0.2789, 0.7989, 0.2689], ["O", 0.1021, 0.7535, 0.3122], ["O", 0.3503, 0.9851, 0.7298], ["O", 0.8404, 0.0989, 0.7163], ["O", 0.1802, 0.5131, 0.8828], ["O", 0.8123, 0.1165, 0.3899], ["Hf", 0.8226, 0.8862, 0.9995], ["Hf", 0.3593, 0.3254, 0.1014], ["Hf", 0.6032, 0.7146, 0.8981], ["Hf", 0.6985, 0.9732, 0.7361], ["O", 0.2199, 0.1849, 0.7134], ["Hf", 0.903, 0.3706, 0.6245], ["O", 0.7092, 0.071, 0.1686], ["O", 0.7733, 0.9316, 0.5727], ["O", 0.0561, 0.9827, 0.61], ["O", 0.3892, 0.6822, 0.3481], ["O", 0.9599, 0.948, 0.3981], ["O", 0.729, 0.033, 0.9109], ["Hf", 0.3912, 0.8101, 0.7256], ["O", 0.7502, 0.3143, 0.5209], ["Hf", 0.8928, 0.0501, 0.2363], ["O", 0.082, 0.6797, 0.0055], ["O", 0.326, 0.3059, 0.9089]]}, "structure_after_r2scan": {"lattice_angstrom": [[11.457, -0.207, 0.052], [-0.207, 11.121, 0.053], [0.052, 0.053, 10.787]], "sites_fractional": [["O", 0.4216, 0.423, 0.2321], ["O", 0.4235, 0.258, 0.5625], ["O", 0.6457, 0.854, 0.0396], ["O", 0.2009, 0.3392, 0.0799], ["O", 0.7861, 0.9003, 0.2298], ["O", 0.5362, 0.3894, 0.7594], ["Lu", 0.685, 0.4121, 0.8954], ["Lu", 0.1529, 0.2919, 0.8708], ["Hf", 0.4505, 0.5978, 0.173], ["O", 0.7664, 0.2587, 0.0126], ["Hf", 0.602, 0.9115, 0.2123], ["O", 0.9871, 0.8786, 0.1077], ["O", 0.8796, 0.5335, 0.5953], ["Hf", 0.8998, 0.3701, 0.1151], ["Hf", 0.1678, 0.3125, 0.5649], ["O", 0.7186, 0.6948, 0.5388], ["Hf", 0.618, 0.1417, 0.0349], ["O", 0.8113, 0.3289, 0.7798], ["O", 0.6187, 0.8363, 0.3819], ["O", 0.2758, 0.4257, 0.4384], ["Hf", 0.377, 0.9631, 0.0084], ["Hf", 0.9893, 0.7079, 0.1584], ["Hf", 0.8005, 0.8253, 0.4201], ["O", 0.4891, 0.0818, 0.9155], ["O", 0.7918, 0.825, 0.8349], ["O", 0.9428, 0.7563, 0.5294], ["Hf", 0.2267, 0.0746, 0.294], ["O", 0.83, 0.7142, 0.0689], ["O", 0.906, 0.0597, 0.0427], ["O", 0.7235, 0.5953, 0.8055], ["Hf", 0.5615, 0.6657, 0.4621], ["O", 0.0162, 0.5104, 0.1747], ["O", 0.8566, 0.6686, 0.3055], ["O", 0.9879, 0.3116, 0.9718], ["Lu", 0.9949, 0.5854, 0.4332], ["O", 0.252, 0.9354, 0.1541], ["Hf", 0.3875, 0.3032, 0.3797], ["O", 0.5658, 0.2786, 0.3833], ["O", 0.5687, 0.8613, 0.775], ["Hf", 0.1075, 0.8363, 0.51], ["O", 0.2012, 0.8313, 0.6769], ["O", 0.2397, 0.9182, 0.4004], ["O", 0.0797, 0.0885, 0.2074], ["Hf", 0.7329, 0.2554, 0.341], ["Hf", 0.7368, 0.5828, 0.1762], ["Hf", 0.5813, 0.3351, 0.5846], ["Hf", 0.0884, 0.0117, 0.0242], ["O", 0.0495, 0.1124, 0.8671], ["O", 0.5964, 0.6071, 0.2864], ["O", 0.4374, 0.7291, 0.5729], ["Hf", 0.1479, 0.7076, 0.8359], ["O", 0.2847, 0.4313, 0.6667], ["Hf", 0.3118, 0.5776, 0.5417], ["Hf", 0.1777, 0.006, 0.753], ["O", 0.4864, 0.6432, 0.823], ["O", 0.3489, 0.1934, 0.2237], ["O", 0.8943, 0.2357, 0.239], ["O", 0.1062, 0.8871, 0.889], ["O", 0.3347, 0.8135, 0.9145], ["O", 0.9967, 0.2127, 0.5397], ["O", 0.4931, 0.0293, 0.1401], ["O", 0.0551, 0.3498, 0.7198], ["Hf", 0.3734, 0.4935, 0.8204], ["Hf", 0.1758, 0.5158, 0.0708], ["O", 0.0458, 0.4195, 0.4867], ["O", 0.2322, 0.1913, 0.4312], ["O", 0.5129, 0.4965, 0.5219], ["O", 0.5966, 0.6075, 0.0498], ["O", 0.2705, 0.6332, 0.1689], ["O", 0.1641, 0.6597, 0.5077], ["Hf", 0.8779, 0.184, 0.8849], ["Lu", 0.4141, 0.176, 0.7524], ["O", 0.5498, 0.3036, 0.0275], ["O", 0.998, 0.6773, 0.7654], ["O", 0.7693, 0.4206, 0.2574], ["O", 0.2917, 0.6433, 0.7303], ["O", 0.7995, 0.4896, 0.032], ["O", 0.2512, 0.0731, 0.9522], ["Hf", 0.8425, 0.6819, 0.6901], ["O", 0.599, 0.146, 0.6765], ["O", 0.3787, 0.5027, 0.0184], ["Hf", 0.9143, 0.0583, 0.5515], ["O", 0.4469, 0.7981, 0.1797], ["Hf", 0.2812, 0.7815, 0.2726], ["O", 0.0971, 0.7442, 0.3041], ["O", 0.3552, 0.9887, 0.7268], ["O", 0.8472, 0.0989, 0.7182], ["O", 0.1904, 0.5124, 0.8875], ["O", 0.8068, 0.1011, 0.4067], ["Hf", 0.8199, 0.8884, 0.0086], ["Hf", 0.3782, 0.3212, 0.0764], ["Hf", 0.6286, 0.7176, 0.8923], ["Hf", 0.6844, 0.0036, 0.7288], ["O", 0.2205, 0.1831, 0.7052], ["Hf", 0.91, 0.3598, 0.6191], ["O", 0.6904, 0.1015, 0.2048], ["O", 0.772, 0.9265, 0.5799], ["O", 0.0633, 0.9839, 0.6106], ["O", 0.3846, 0.6595, 0.3657], ["O", 0.9591, 0.9444, 0.3954], ["O", 0.727, 0.0505, 0.9108], ["Hf", 0.3967, 0.8073, 0.7351], ["O", 0.7537, 0.3178, 0.5175], ["Hf", 0.8974, 0.0543, 0.2459], ["O", 0.0956, 0.676, 0.0167], ["O", 0.3462, 0.3116, 0.8859]]}, "run_times": ["r²SCAN and HSE06 on the channel in our DFT code, 2 runs (3 to 12 atoms): 17 to 235 s each on 16 vCPUs (AMD EPYC, Intel Xeon).", "melt, quench and vibrations of the glass with PET-MAD, 6 runs (106 atoms): 2,102 to 2,278 s each on 4 vCPUs (AMD EPYC).", "r²SCAN relaxation of the glass in our DFT code, 6 runs (106 atoms): 373 to 878 s each on 16 vCPUs (AMD EPYC, Intel Xeon).", "levels of the glass in our DFT code, once with HSE06 and twice with dielectric-dependent PBE0, 6 runs (106 atoms): 499 to 894 s each on 16 vCPUs (AMD EPYC, Intel Xeon).", "melt and quench of the film with PET-MAD, 16 runs (145 atoms): 1,358 to 2,782 s each on 4 vCPUs (AMD EPYC, Intel Xeon).", "relaxation of the sheet on the film with PET-MAD and D3, 16 runs (181 atoms): 408 to 820 s each on 4 vCPUs (AMD EPYC, Intel Xeon).", "r²SCAN+rVV10 relaxation of the stack in our DFT code, 16 runs (181 atoms): 124 to 483 s each on 16 vCPUs (AMD EPYC, Intel Xeon)."]}